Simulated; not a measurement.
{"formula": "Nb2Ni9Zn", "space_group": "P4/mmm", "property": "relaxed structure and formation energy", "method": {"name": "r²SCAN", "program": "dft", "known_error": "On alloys and other crystals with few anions or none in our tests, it missed measured formation enthalpies by 0.05 eV per atom and volumes by 1.5% on average. Its competing phases and elements may have used any of our builds. Put on one zero, their energies agreed within 0.13 meV per atom in nine of ten, but about one magnetic run in fifty ended in another state."}, "notes": ["A learned potential took the relaxation's first steps, and DFT finished it. No distortion of lower symmetry was looked for, except any that an order of spins or orbitals brings, so the crystal may be unstable against one.", "The hull is built from a list of measured and predicted phases of these elements, in the same method. Most of those were relaxed by a learned potential and then loosely by DFT, which in a few left the potential's cell as it was.", "In our tests the cohesive energies of 22 transition metals missed by 0.4 eV per atom on average, and a compound carries its elements' errors in proportion.", "The states at the Fermi level are averaged over about 0.1 eV.", "A label such as Ni1 counts that element's sites, in the structure's order.", "The formation energy is relative to bcc Nb, ferromagnetic fcc Ni and hcp Zn.", "Our list of phases has no other structure of this formula, so none was compared."], "values": {"formation_energy_eV_per_atom": -0.234, "energy_above_hull_meV_per_atom": 14, "cohesive_energy_eV_per_atom": 4.92, "band_gap_eV": 0.0, "states_at_fermi_level_per_eV_per_atom": 0.18, "unenhanced_sommerfeld_coefficient_mJ_per_K2_per_mol_of_atoms": 0.41, "density_g_per_cm3": 9.23, "volume_Å3_per_atom": 11.68, "magnetic_order": "none", "dimensions_of_bonding": 3, "is_polar": false, "nearest_neighbours_Å": {"Nb–Ni": 2.5, "Ni–Ni": 2.52, "Ni–Zn": 2.52}, "neighbours": {"Nb": "12 Ni (4 at 2.50, 4 at 2.56 and 4 at 2.61 Å) [cuboctahedron]", "Ni1": "8 Ni at 2.52 Å and 4 Zn at 2.56 Å [cuboctahedron]", "Ni2": "8 Ni (4 at 2.54 and 4 at 2.56 Å) and 4 Nb at 2.61 Å [cuboctahedron]", "Ni3": "8 Ni (4 at 2.54 and 4 at 2.57 Å) and 4 Nb at 2.56 Å [cuboctahedron]", "Ni4": "2 Nb at 2.50 Å, 8 Ni (2 at 2.52, 4 at 2.56 and 2 at 2.57 Å) and 2 Zn at 2.52 Å [cuboctahedron]", "Zn": "12 Ni (8 at 2.52 and 4 at 2.56 Å) [cuboctahedron]"}, "shortest_distances_of_other_pairs_Å": {"Nb–Zn": 3.47, "Nb–Nb": 3.62, "Zn–Zn": 3.62}, "lowest_mixture_of_other_formulas": [{"formula": "NbNi6Zn", "space_group": "P4/mmm", "share_of_atoms": 0.667, "formation_energy_eV_per_atom": -0.231, "structure_is_from": "OQMD"}, {"formula": "NbNi3", "space_group": "Pmmn", "share_of_atoms": 0.333, "formation_energy_eV_per_atom": -0.281, "structure_is_from": "the Materials Project"}], "energy_above_that_mixture_meV_per_atom": 14}, "structure": {"cell": {"a": 3.618, "c": 10.71}, "sites": [["Nb", "2g", 0, 0, 0.3245], ["Ni", "1c", 0.5, 0.5, 0], ["Ni", "2e", 0, 0.5, 0.5], ["Ni", "2h", 0.5, 0.5, 0.333], ["Ni", "4i", 0, 0.5, 0.1631], ["Zn", "1a", 0, 0, 0]], "relaxed_in": "r²SCAN", "before_relaxation": {"source": "a calculated one from the Alexandria database", "space_group": "P4/mmm", "cell": {"a": 3.661, "c": 10.854}, "sites": [["Nb", "2g", 0, 0, 0.3249], ["Ni", "1c", 0.5, 0.5, 0], ["Ni", "2e", 0, 0.5, 0.5], ["Ni", "2h", 0.5, 0.5, 0.3334], ["Ni", "4i", 0, 0.5, 0.1636], ["Zn", "1a", 0, 0, 0]]}}, "notes_on_the_results": {"notes": ["No lower state came from starting with parallel or opposed spins."]}, "run_times": {"relaxation_and_ground_state": ["The learned potential PET-OMat, first guess at the structure, which DFT may not use (12 atoms): 8 s on 4 vCPUs (Intel Xeon).", "r²SCAN single point, 6 runs (12 atoms): from 8 s (256 k-points, light settings) to 22 s (256 k-points, spin-polarised, light settings) on 4 vCPUs (AMD EPYC), summing to 1.8 min.", "r²SCAN single point, 4 runs (24 atoms, 128 k-points, spin-polarised, light settings): 13 to 30 s each on 16 vCPUs (AMD EPYC), summing to 80 s.", "r²SCAN relaxation, 2 runs (12 atoms): 9 s (256 k-points, 6 steps) and 14 s (588 k-points, 4 steps) on 16 vCPUs.", "r²SCAN single point with band energies (12 atoms, 324 k-points, bands at 170 k-points): 14 s on 16 vCPUs (AMD EPYC).", "Together these used 39 vCPU-minutes."]}}